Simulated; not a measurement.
{"formula": "SrMg2V2O8", "space_group": "I4_1cd", "property": "lattice thermal conductivity", "of": {"temperature_K": 600}, "method": {"name": "the phonons' Boltzmann equation with three-phonon, four-phonon and isotope scattering, and wave-like tunnelling between branches, on forces from r²SCAN", "program": "The DFT code, phono3py 4.13 and FourPhonon 1.3, with our own scripts for the force constants", "known_error": "In our test of r²SCAN near 300 K on 7 crystals with such strongly damped phonons, it was typically a factor of 1.4 from the measured value, and mostly too low."}, "notes": ["The crystal is taken as perfectly ordered, and any mixing of its elements on one kind of site, as in a solid solution, would usually lower the conductivity, and greatly if their masses differ widely.", "The conductivity is a mean over directions, for the perfect lattice as it is at 0 K, whether or not that survives to this temperature.", "The force constants were fitted to the forces in 36 randomly displaced supercells, with Born charges found by perturbation theory with r²SCAN.", "The strongest bonds set the cubic forces' share, which says little of a loosely held atom.", "The carriers' medians are weighted by the heat that each mode carries, and that of the free path needn't be the product of the other two. These medians follow whichever modes still carry the heat, so more scattering can raise them.", "Branches are counted from the lowest at each wavevector.", "The phonons' mesh has 90 wavevectors, and a listed mode's share of the heat is that of all its equivalent wavevectors together. The modes nearest Γ also stand for the longer waves that the mesh misses, so their shares, and those of the lowest frequencies, depend on the mesh. The four-phonon rates are sampled at random, so the lifetime and share of a mode that is scattered mostly that way can be far off.", "Tunnelling between branches is in the conductivity, and is left out of the shares of the heat and of the medians.", "Wavevectors q are in the reciprocal axes of the conventional cell.", "The remaining notes are on the crystal's structure and ground state.", "In our tests on thirteen oxides of pentavalent V, the gap in r²SCAN was from 13% narrower than the measured one to 30% wider, and more often wider."], "caution": "Some of these results are doubtful; see the notes after them.", "structure": {"cell": {"a": 12.23, "c": 8.446}, "sites": [["Sr", "8a", 0, 0, 0], ["Mg", "16b", 0.1662, 0.1688, 0.2825], ["V", "16b", 0.0807, 0.2604, 0.9129], ["O", "16b", 0.001, 0.1723, 0.3165], ["O", "16b", 0.0024, 0.3538, 0.5032], ["O", "16b", 0.157, 0.1821, 0.043], ["O", "16b", 0.16, 0.3305, 0.7763]], "relaxed_in": "r²SCAN", "starting_structure": "a calculated one from the Materials Cloud three-dimensional crystals database, as copied in the data set Massive Atomic Diversity"}, "values": {"conductivity_W_per_m_K": 1.5, "conductivity_by_axis_W_per_m_K": {"a": 1.3, "b": 1.3, "c": 1.8}, "isotopically_pure_conductivity_W_per_m_K": 1.5, "conductivity_in_100_nm_grains_W_per_m_K": 1.4, "conductivity_by_axis_within_one_100_nm_grain_W_per_m_K": {"a": 1.3, "b": 1.3, "c": 1.7}, "frequency_below_which_heat_is_carried_in_100_nm_grains_cm-1": {"50%": 59, "90%": 350}, "percent_of_heat_by_the_lowest_three_branches_in_100_nm_grains": 55, "lattice_thermal_diffusivity_mm2_per_s": 0.47, "isochoric_heat_capacity_MJ_per_m3_K": 3.09, "heat_carriers": {"median_free_path_nm": 4.5, "median_speed_km_per_s": 2.4, "median_lifetime_ps": 2.0, "percent_of_heat_capacity_that_carries_half_the_heat": 0.45}, "frequency_below_which_heat_is_carried_cm-1": {"50%": 54, "90%": 329}, "percent_of_heat_by_frequency_cm-1": {"0 to 50": 46, "50 to 100": 19, "100 to 150": 10, "150 to 200": 6, "200 to 250": 4, "250 to 300": 4, "300 to 350": 3, "350 to 400": 3, "400 to 450": 2, "over 450": 5}, "percent_of_heat_by_branch": {"1": 25, "2": 23, "3": 12, "4": 1, "5": 1, "6": 0, "7 to 156": 39}, "modes_that_carry_the_most_heat": [{"branch": 1, "at": "q = (1/3, 0, 1/5)", "equivalent_wavevectors": 8, "frequency_cm-1": 41, "speed_km_per_s": 3.0, "lifetime_ps": 4.3, "percent_of_heat": 7.2}, {"branch": 2, "at": "q = (1/3, 0, 1/5)", "equivalent_wavevectors": 8, "frequency_cm-1": 43, "speed_km_per_s": 3.2, "lifetime_ps": 3.9, "percent_of_heat": 7.2}, {"branch": 1, "at": "q = (1/3, 0, 0)", "equivalent_wavevectors": 4, "frequency_cm-1": 31, "speed_km_per_s": 3.2, "lifetime_ps": 5.5, "percent_of_heat": 6.5}, {"branch": 3, "at": "q = (0, 0, 1/5)", "equivalent_wavevectors": 2, "frequency_cm-1": 46, "speed_km_per_s": 5.1, "lifetime_ps": 4.5, "percent_of_heat": 5.4}, {"branch": 2, "at": "q = (1/3, 0, 0)", "equivalent_wavevectors": 4, "frequency_cm-1": 33, "speed_km_per_s": 3.3, "lifetime_ps": 4.1, "percent_of_heat": 5.0}, {"branch": 3, "at": "q = (1/3, 0, 0)", "equivalent_wavevectors": 4, "frequency_cm-1": 54, "speed_km_per_s": 4.4, "lifetime_ps": 2.3, "percent_of_heat": 5.0}, {"branch": 1, "at": "q = (0, 0, 1/5)", "equivalent_wavevectors": 2, "frequency_cm-1": 30, "speed_km_per_s": 3.6, "lifetime_ps": 6.8, "percent_of_heat": 4.1}, {"branch": 2, "at": "q = (0, 0, 1/5)", "equivalent_wavevectors": 2, "frequency_cm-1": 30, "speed_km_per_s": 3.6, "lifetime_ps": 6.8, "percent_of_heat": 4.1}], "heat_capacity_weighted_anharmonic_linewidth_percent_of_frequency": 5.9, "cubic_forces_at_classical_thermal_displacements_percent_of_harmonic": 20, "four_phonon_percent_of_heat_carrying_phonons_scattering": 17, "tunnelling_percent_of_conductivity": 66}, "ground_state": {"method": "r²SCAN", "program": "dft", "energy_above_hull_meV_per_atom": 0, "magnetic_order": "none"}, "notes_on_the_results": {"notes": ["The conductivity would be 8% higher without four-phonon scattering, and unchanged in the relaxation-time approximation.", "Our own correction for the longest sound waves, which phono3py's mesh samples poorly, gives 6% of the conductivity.", "The grains' walls are taken to scatter every phonon. The conductivity in grains includes 0.96 W/(m K) of tunnelling, which was calculated again with the walls' scattering added to the modes' widths. The values by axis within one grain include tunnelling.", "Tunnelling isn't calculated again for the mean values without four-phonon scattering and with one isotope of each element, but is held at 0.96 W/(m K).", "By the fitted force constants, the lowest optical mode at Γ is 56 cm⁻¹, with 45% of its kinetic energy on Sr, 27% on O and 26% on V; and the lowest mode of the waves that double the cell, at q = (1/2, 1/2, 0), is 51 cm⁻¹, with 64% of its kinetic energy on Sr, 18% on O and 14% on V. A mode can be low because its atoms are heavy, so these shares needn't show which atom is held most loosely.", "At 600 K its phonons are strongly damped. Heat then also shifts their frequencies, which is left out, and can change the value by a third or more.", "A separate calculation of its harmonic spectrum, by frozen waves, found no imaginary mode at its own wavevectors."]}, "run_times": {"this_property": ["Drawing of randomly displaced supercells: 8 s on 4 vCPUs (AMD EPYC).", "r²SCAN single point, 40 runs: from 12 s (156 atoms, 1 k-point) to 1.8 min (260 atoms, 4 k-points) on 16 vCPUs (AMD EPYC), summing to 27 min.", "r²SCAN DFPT permittivity and Born charges with their ground state (52 atoms, 3×3×3 k-mesh, further k-points of its own for the field's response): 2.3 min on 4 vCPUs (Intel Xeon 6975P-C).", "phono3py and FourPhonon, phonon Boltzmann transport with three-phonon scattering and randomly sampled four-phonon processes, after a fit of force constants to given forces (52 atoms, 90 three-phonon q-points): 7.5 min on 16 vCPUs (AMD EPYC).", "Together these used 9.4 vCPU-hours."]}}